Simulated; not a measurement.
{"formula": "LiV3O8", "space_group": "P2_1/m", "property": "refractive index and optical absorption", "method": {"name": "r²SCAN by independent particles, moved to HSE06's gap, without excitons, local fields, phonons or spin–orbit coupling", "program": "dft", "known_error": "In our tests on 54 crystals with direct gaps over 1.2 eV, it missed the refractive index measured below the gap by 3% on average, while Abbe numbers were about a quarter too high, and absorption near the edge was often only half the measured."}, "notes": ["The onsets share the error of HSE06's gap. In our tests on 25 oxides of early transition metals to which it gave 2 to 4 eV, HSE06 missed the measured gap, mostly an edge of absorption, by 0.4 eV on average, and was usually too wide.", "Coordinates of k are in the reciprocal axes of the conventional cell.", "The remaining notes are on the crystal's structure and ground state.", "The gap in r²SCAN is typically 20 to 30% too narrow, by our tests."], "structure": {"cell": {"a": 6.687, "b": 3.547, "c": 11.736, "beta": 104.67}, "sites": [["Li", "2e", 0.1839, 0.25, 0.1818], ["V", "2e", 0.6964, 0.25, 0.0381], ["V", "2e", 0.7304, 0.25, 0.3069], ["V", "2e", 0.8691, 0.25, 0.5808], ["O", "2e", 0.0527, 0.25, 0.4286], ["O", "2e", 0.1809, 0.25, 0.6758], ["O", "2e", 0.3928, 0.25, 0.9589], ["O", "2e", 0.5043, 0.25, 0.22], ["O", "2e", 0.6695, 0.25, 0.4506], ["O", "2e", 0.7628, 0.25, 0.6884], ["O", "2e", 0.8224, 0.25, 0.938], ["O", "2e", 0.8738, 0.25, 0.1731]], "relaxed_in": "r²SCAN", "starting_structure": "a calculated one from the Materials Project"}, "values": {"refractive_index_at_long_wavelengths": 2.31, "electronic_permittivity": 5.32, "refractive_index_at_589_nm": 2.43, "refractive_index_at_589_nm_by_polarisation": {"along a": 2.24, "along b": 2.46, "perpendicular to the ab plane": 2.58}, "birefringence_at_long_wavelengths": 0.283, "birefringence_at_589_nm": 0.342, "abbe_number": 13, "onset_of_direct_absorption_at_1_per_μm_eV": 3.33, "onset_above_band_gap_eV": 0.36, "onset_of_direct_absorption_at_10_per_μm_eV": 3.35, "direct_absorption_at_589_nm_per_μm": 0, "efficiency_of_an_ideal_solar_cell_0.5_μm_thick_by_direct_absorption_percent": 1.8}, "ground_state": {"method": "r²SCAN", "program": "dft", "energy_above_hull_meV_per_atom": 0, "magnetic_order": "none"}, "notes_on_the_results": {"notes": ["Every transition is moved up by 1.09 eV, which makes the least direct gap 3.33 eV, as in HSE06. The band gap in HSE06 is 2.97 eV, and without phonons nothing is absorbed between the two.", "The transition across r²SCAN's least direct gap, at a point near k = (0.3, 0, −0.17), is weak: its Kane energy 2|p|²/m is 0.45 eV, as a mean over polarisations. The first transition at that point whose mean Kane energy is 1 eV or more lies 1.77 eV higher. But absorption is strong just above that gap, so the transition across the least direct gap doesn't describe the edge.", "Some polarisation reaches 1 per μm at 3.33 eV, and at 3.67 eV all of them do, a spread of 0.34 eV. The first polarisation lies along b and the last at 9° from a, 90° apart.", "Up to 10 eV, the mean ε₂, smoothed, has peaks of 2.4 at 3.5 eV, 7.6 at 5.2 eV and 6.2 at 8.5 eV.", "Sunlight (AM1.5G) offers 2.0 mA/cm² above the band gap of 2.97 eV, of which a film 500 nm thick on a mirror, with no reflection at its front, absorbs 0.8 by direct transitions. With only the radiative loss of a perfect absorber with that gap, a film's efficiency would be 1.8%. With so indirect a gap a real film also absorbs with a phonon's help, as silicon does, and could be far more efficient."]}, "run_times": {"this_property": ["HSE06 single point with band energies (24 atoms, 40 k-points, bands at 7 k-points): 46 s on 16 vCPUs (AMD EPYC).", "r²SCAN single point with independent-particle optics, 2 runs (24 atoms, 64 k-points): 40 s (1 k-point for the optics, 63 empty bands) and 25 min (93 empty bands) on 4 vCPUs (AMD EPYC).", "Together these used 1.9 vCPU-hours."]}}